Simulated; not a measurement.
{"fragment": "C2H6", "formula": "C2H6", "face": "Ru(10-11)", "about": "Part of a network of reactions for the thermal atomic layer deposition of Ru on itself. The slab was cut from the crystal at rev-vdW-DF2's lattice (a = 2.711, c = 4.276 Å), and is 6.5 Å thick, with its lowest 50% of atoms held. In rev-vdW-DF2 its surface energy is 10% above that of the lowest face that was tried, (0001). In rev-vdW-DF2's tests of this slab with Cl, CO and an adatom, a finer k-mesh than the energies' moved an energy of adsorption by up to 0.02 eV (1.0%), a wider cell (where the site was the same) by 0.008 eV (0.4%), and more held layers by 0.09 eV (4.8%), where the percentages are of those energies' mean size.", "method": "Plane-wave PAW DFT. rev-vdW-DF2 made the structures and vibrations, from starts that learned potentials proposed, and r²SCAN+rVV10, optB88-vdW and RPBE are single points on those structures. optB88-vdW is close kin to rev-vdW-DF2, so their agreement shows little, and RPBE has no dispersion, so it binds large fragments too weakly. A star marks what is adsorbed. Each fragment is alone in its cell on a clean face, where a film that grows is crowded and rough. Energies are electronic, with no zero-point energy unless they say so. The slab is Ru56, with its lowest 28 atoms held, in a cell of 0.93 nm² by 25 Å, with a dipole correction. Its k-mesh is 2×2 shifted for structures and 3×3 for energies, which are extrapolated from a Gaussian smearing of 0.2 eV. Each energy had a search for lower electronic states. rev-vdW-DF2's also tested for a magnet, and the other methods have spin only where it found one. Free molecules and solids were relaxed in rev-vdW-DF2 too, in cells and meshes of their own, and each method has one cutoff for them and the slab. Atoms count as bonded within 1.22 times the sum of their covalent radii plus 0.1 Å, and hollows of different stacking aren't told apart. Wavenumbers are with the slab held still, so by the reduced mass the stretch of a bond to one of its atoms is too low, by up to about half where that atom is much the lighter.", "search": "The learned potential PET-MAD relaxed 40 starts, which were made by docking it at random sites. It then tried 16 changes to the lowest. Another learned potential relaxed 96 more starts. DFT relaxed 5 of the proposed structures.", "known_errors": ["Against 9 binding energies of H, O and small molecules on Ru, Rh and Ir, derived from measurements, the mean absolute error was 0.33 eV (29% of the mean size) in rev-vdW-DF2, 0.49 (43%) in r²SCAN+rVV10, 0.33 (29%) in optB88-vdW and 0.29 (25%) in RPBE. In rev-vdW-DF2, all of them were too strong. RPBE's error is mostly that of NH₃ and two alkanes, which it binds too weakly or not at all. In rev-vdW-DF2, 7 differences between them of over 0.2 eV (0.61 on average) were 25% off, and 100% had the right sign. So rev-vdW-DF2 missed our pass mark (0.2 eV and 25%, with differences under 50% off and 85% right in sign). Trends between faces are barely tested. No measured case had a halogen, a precursor or a large ligand, or was on Mo or a compound.", "A random 75 early fragments were searched again, about three times as hard and from another seed. In rev-vdW-DF2 that found a state over 0.1 eV lower (3% of a mean formation energy) in 6 of them, by at most 0.8 eV. The larger ones among them had had about 50 to 65 starts on PET-MAD, where later ones have 112."], "adsorption_energy_eV": {"reaction": "C2H6(g) → C2H6*", "rev-vdW-DF2": -0.36, "r²SCAN+rVV10": -0.48, "optB88-vdW": -0.4, "RPBE": 0.22, "range": "0.70 eV, 192% of their mean size (0.12 eV without RPBE)", "signs": "differ, but only by RPBE's"}, "formation_energy_eV": {"reaction": "2 CH4(g) → C2H6* + H2(g)", "rev-vdW-DF2": 0.36, "r²SCAN+rVV10": 0.32, "optB88-vdW": 0.32, "RPBE": 1.04, "range": "0.72 eV, 141% of their mean size (0.04 eV without RPBE)", "signs": "agree"}, "desorption": {"about": "Whole, by detailed balance with an ideal gas, assuming that every collision sticks with no barrier, on 15 sites a nm². It may react sooner. The adsorbate's atoms vibrate harmonically on a rigid slab, with imaginary modes and those under 50 cm⁻¹ raised to that, which understates the entropy of what is loosely bound.", "°C": [200, 300, 400], "rev-vdW-DF2_zero_point_change_on_adsorbing_eV": -0.02, "free_energy_of_adsorption_at_10_Pa_eV": {"rev-vdW-DF2": [0.64, 0.84, 1.04], "r²SCAN+rVV10": [0.51, 0.72, 0.92], "optB88-vdW": [0.6, 0.8, 1.0]}, "log10_rate_constant_per_s": {"rev-vdW-DF2": [11.0, 11.5, 11.9], "r²SCAN+rVV10": [9.6, 10.4, 10.9], "optB88-vdW": [10.6, 11.2, 11.6], "range": [1.4, 1.1, 1.0]}, "unbound_at_this_structure_or_too_weakly_bound_for_a_rate_in": ["RPBE"]}, "in_rev-vdW-DF2": {"bonded": "no bond to the slab", "bonds_to_the_slab_Å": "none, and the nearest contact is 2.18 Å", "own_bonds_Å": {"C1–H2": 1.1, "C1–H3": 1.1, "C1–H4": 1.12, "C1–C5": 1.52, "C5–H6": 1.1, "C5–H7": 1.12, "C5–H8": 1.1}, "bader_charge_e": 0.01, "bader_charges_e": {"C1": 0.02, "H2": 0.02, "H3": 0.01, "H4": -0.05, "C5": 0.03, "H6": 0.01, "H7": -0.05, "H8": 0.01}, "work_function_eV": {"clean": 5.2, "with_it": 4.63}, "largest_move_of_a_slab_atom_Å": 0.02, "wavenumbers_cm-1": "39 50 81 95 113 245 359 756 793 988 1112 1167 1317 1336 1396 1400 1432 1439 2673 2707 2961 2969 3011 3026", "poses_and_their_eV_above_it_on_the_structures_mesh": [["no bond to the slab", 0.0], ["no bond to the slab", 0.05]], "structure_Å": "C1 0.00 0.00 3.00; H2 0.45 0.52 3.86; H3 -1.07 0.23 2.98; H4 0.49 0.48 2.11; C5 0.27 -1.49 3.04; H6 1.34 -1.73 2.94; H7 -0.28 -2.03 2.22; H8 -0.10 -1.95 3.96"}, "run_times": ["a search for a fragment's poses with the learned potential PET-MAD (64 atoms): 340 s on 16 vCPUs (Intel Xeon).", "relaxations with a learned potential, and not DFT (64 atoms): 12 s on one shared H100.", "rev-vdW-DF2 relaxation of a slab, 6 runs (56 to 64 atoms): 27 to 271 s each on 16 vCPUs (AMD EPYC, Intel Xeon).", "rev-vdW-DF2 single point on a slab, with a search for lower electronic states, 3 runs (56 to 64 atoms): 19 to 779 s each on 16 vCPUs (AMD EPYC, Intel Xeon).", "r²SCAN+rVV10 single point on a slab, with a search for lower electronic states, 2 runs (56 to 64 atoms): 107 to 137 s each on 16 vCPUs (AMD EPYC).", "optB88-vdW single point on a slab, with a search for lower electronic states, 2 runs (56 to 64 atoms): 68 to 149 s each on 16 vCPUs (Intel Xeon).", "RPBE single point on a slab, with a search for lower electronic states, 2 runs (56 to 64 atoms): 29 to 39 s each on 16 vCPUs (AMD EPYC).", "rev-vdW-DF2 force constants of an adsorbate by finite differences in the DFT code, 2 runs (64 atoms): 341 to 389 s each on 16 vCPUs (AMD EPYC, Intel Xeon)."]}